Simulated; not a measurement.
{"formula": "Tl2USe2S2", "space_group": "Immm", "property": "effective masses", "method": {"name": "r²SCAN+rVV10 without spin–orbit coupling or phonons, as the bare bands' conductivity masses, averaged over each edge's carriers at 300 K", "program": "The DFT code and BoltzTraP2 26.3.1", "known_error": "We have no test on f bands, whose masses depend strongly on the functional."}, "notes": ["A carrier's mass is the harmonic mean over directions.", "The distance to the next band is the least at one k-point, among the states within 0.1 eV of the edge.", "In reality an actinide's 5f bands are much changed by spin–orbit coupling and by correlation, which are left out, so the figures for any edge that is made of them are only a rough guide.", "Coordinates of k are in the reciprocal axes of the conventional cell.", "The remaining notes are on the crystal's structure and ground state.", "The ground state's two gaps alone don't show whether spin–orbit coupling has inverted the bands.", "With spin–orbit coupling a gap in r²SCAN+rVV10 is usually too narrow, unless the bands are inverted, so it needn't be nearer the real one than the gap without."], "caution": "Some of these results are doubtful; see the notes after them.", "values": {"electron_mass_mₑ": 2.0, "electron_masses_by_direction_mₑ": {"along a": 1.0, "along b": 3.3, "along c": 3.8}, "electron_density_of_states_mass_mₑ": 5.5, "effective_density_of_conduction_states_at_300_K_per_cm3": 3.2e+20, "conduction_bottom_at": "near k = (0.5, 0.17, 0.01)", "distance_to_the_next_conduction_band_eV": 0.04, "hole_mass_mₑ": 0.97, "hole_masses_by_direction_mₑ": {"along a": 0.64, "along c": 0.82, "along b": 3.2}, "hole_density_of_states_mass_mₑ": 1.9, "effective_density_of_valence_states_at_300_K_per_cm3": 6.7e+19, "valence_top_at": "near k = (0.23, 0, 0)", "distance_to_the_next_valence_band_eV": 0.65}, "structure": {"cell": {"a": 4.064, "b": 6.683, "c": 14.257}, "sites": [["Tl", "4i", 0, 0, 0.3442], ["U", "2b", 0, 0.5, 0.5], ["Se", "4j", 0.5, 0, 0.1842], ["S", "4g", 0, 0.2419, 0]], "relaxed_in": "r²SCAN+rVV10", "starting_structure": "a calculated one from the Alexandria database"}, "ground_state": {"method": "r²SCAN+rVV10", "program": "dft", "energy_above_hull_meV_per_atom": 129, "magnetic_order": "none"}, "notes_on_the_results": {"notes": ["Spin–orbit coupling may invert these bands, which would make these masses false.", "The gap of these bands, 0.27 eV, is well under HSE06's with spin–orbit coupling, 0.46, so their edges may be other states than the real ones, or have other shapes.", "The remaining notes are on the crystal's structure and ground state.", "In r²SCAN+rVV10, a gap as narrow as this crystal's is often half the real one, or less."]}, "run_times": {"this_property": ["r²SCAN+rVV10 single point with band energies, 3 runs (7 atoms, 135 k-points): from 11 s (bands at 5 k-points) to 23 s (bands at 51 k-points) on 4 vCPUs (Intel Xeon), summing to 45 s.", "r²SCAN+rVV10 single point with band energies, 4 runs (7 atoms, 135 k-points): from 9 s to 15 s (both of those: bands at 320 k-points) on 16 vCPUs (Intel Xeon), summing to 53 s.", "BoltzTraP2, band interpolation and Boltzmann transport (7 atoms, 4 bands, 552 irreducible k-points): 17 s on 4 vCPUs (AMD EPYC).", "Together these used 18 vCPU-minutes."]}}